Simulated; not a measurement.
{"formula": "SbSI", "space_group": "Pnma", "property": "the elastic constants, and the bulk, shear and Young's moduli", "method": {"name": "small strains, starting from the crystal as relaxed in r²SCAN+D3", "program": "our DFT code", "run_in": "r²SCAN+D3", "as_run": ["Our DFT code strained the relaxed crystal, in r²SCAN+D3."], "by_quantity": ["bulk modulus: r²SCAN+D3, Hill's mean"], "in_general": "The cell is strained slightly along each independent direction, its atoms are relaxed, and the elastic constants are read from the stresses, in the ground state's own method and magnetic order. The moduli are Hill's means for a dense polycrystal at 0 K. They say how a perfect crystal gives at first, and nothing of when it yields or breaks. Our DFT code, VASP or ABINIT gives the forces and stresses, and our own scripts fit the constants to them. Outside our DFT code they also relax the atoms, and they correct VASP's stress for its cutoff.", "caveats": ["The moduli of chains, molecules or separate atoms can depend strongly on how dispersion forces are treated. In our tests on seven such crystals, rVV10 multiplied r²SCAN's bulk modulus by 1.0 to 2.1, most in a noble gas and least in those with hydrogen bonds."]}, "notes": ["Our DFT code strained the relaxed crystal, in r²SCAN+D3.", "The moduli of chains, molecules or separate atoms can depend strongly on how dispersion forces are treated. In our tests on seven such crystals, rVV10 multiplied r²SCAN's bulk modulus by 1.0 to 2.1, most in a noble gas and least in those with hydrogen bonds."], "values": {"bulk_modulus_in_GPa": 20, "shear_modulus_in_GPa": 12, "Young's_modulus_in_GPa": 29}, "structure": {"cell": {"a": 8.66, "b": 4.085, "c": 10.248}, "sites": [["Sb", "4c", 0.1159, 0.25, 0.1242], ["S", "4c", 0.3462, 0.25, 0.4557], ["I", "4c", 0.0097, 0.25, 0.6736]], "relaxed_in": "r²SCAN+D3", "starting_structure": "a measured one from the Crystallography Open Database"}, "notes_on_the_results": {"notes": ["Elastic constants in GPa (atoms relaxed under strains of about 1%, x along a and y in the plane of a and b): C₁₁ = 29.8, C₁₂ = 9.3, C₁₃ = 8.6, C₂₂ = 63.6, C₂₃ = 15.9, C₃₃ = 31.9, C₄₄ = 20.8, C₅₅ = 5.8, C₆₆ = 8.1.", "A polycrystal, by Hill's mean: bulk modulus 20.1 GPa, shear modulus 11.6 GPa, Young's modulus 29.1 GPa, Poisson's ratio 0.26."]}, "run_times": {"this_calculation": ["Our DFT code, r²SCAN+D3 relaxation in a fixed cell for the elastic constants, 7 runs (12 atoms, 60 k-points): from 20 s (5 steps) to 73 s (7 steps) on 16 vCPUs (AMD EPYC), summing to 4.1 min."]}}